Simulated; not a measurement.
{"formula": "Tl2GeSe3", "space_group": "P-1", "property": "point defect", "of": {"defect": "Pb on Tl's site", "site": ["Tl", "2i", 0.2503, 0.1778, 0.8938]}, "method": {"name": "HSE06 supercell at one k-point, with the atoms held where r²SCAN+rVV10 left them after a search in PBEsol, and corrected for its size", "program": "VASP 6.6.1, with our DFT code for the band gap and the permittivities, and pydefect 0.10.1 for the correction"}, "notes": ["Charges from +1 to −1 were calculated, in a supercell of 48 atoms whose images lie 11.2 Å apart. There, at one mean-value k-point, away from Γ, VASP relaxed 13 defect structures with PBEsol, and then, with r²SCAN+rVV10, the best at each charge that the defect held. A relaxation stops, often at its first step in the second functional, once it is predicted to gain under 4 meV more in the first or 8 meV in the second, and that gain is counted. One that runs out of steps may have up to 50 meV left. The size correction (after Kumagai and Oba) uses a static permittivity of 15 to 28 by axis. Of two sites it is on the one that is lowest at a charge of +1, by 0.17 eV in PBEsol. Its other charges were started only there, and on another site its levels may differ.", "Only the nearest neighbours are listed, so longer bonds may be left out.", "The remaining notes are on the crystal's structure and ground state.", "The gap in r²SCAN+rVV10 is typically 20 to 30% too narrow, by our tests."], "caution": "Some of these results are doubtful; see the notes after them.", "values": {"host_band_gap_eV": 1.6, "stable_charges": [1, -1], "transition_levels": [{"charges": "+1/-1", "above_valence_band_eV": 1.31, "below_conduction_band_eV": 0.29}]}, "structure": {"cell": {"a": 6.893, "b": 6.885, "c": 8.728, "alpha": 91.09, "beta": 110.97, "gamma": 113.61}, "sites": [["Tl", "2i", 0.1126, 0.4422, 0.3322], ["Tl", "2i", 0.2503, 0.1778, 0.8938], ["Ge", "2i", 0.4318, 0.0483, 0.3126], ["Se", "2i", 0.2245, 0.9656, 0.4932], ["Se", "2i", 0.2357, 0.7755, 0.0794], ["Se", "2i", 0.4842, 0.6025, 0.7353]], "relaxed_in": "r²SCAN+rVV10", "starting_structure": "a calculated one from the Materials Project"}, "ground_state": {"method": "r²SCAN+rVV10", "program": "our DFT code", "energy_above_hull_meV_per_atom": 0, "magnetic_order": "none"}, "notes_on_the_results": {"notes": ["VASP then ran HSE06 on three of the defect's structures and on the perfect cell, with the atoms held. Those are the states that were stable in r²SCAN or might become so, and the hybrid hasn't tested any other charge. The valence-band top is the perfect cell's highest level, moved by r²SCAN's step from its k-point to the true top, and the gap of 1.6 eV is HSE06's by our DFT code. These values leave out spin–orbit coupling, which narrows the ground state's gap by 0.04 eV.", "As the Fermi level rises through the gap, the defect's charge goes from +1 to −1. (+1/−1) lies 1.31 eV above the valence-band top and 0.29 eV below the conduction-band bottom. It takes more than one electron at once (negative U), and there the charge 0 lies 0.27 eV higher.", "Counting from the valence-band top, the study from r²SCAN+rVV10's energies, in the same gap, has (+1/−1) at 1.18 eV.", "At a charge of +1, it has 7 Se at 2.86 to 3.79 Å and 1 Ge at 3.55 Å, where Tl had 7 Se at 3.08 to 3.68 Å and 1 Ge at 3.67 Å. At a charge of −1, it has 7 Se at 2.78 to 3.60 Å and 1 Ge at 3.70 Å, where Tl had 7 Se at 3.08 to 3.68 Å and 1 Ge at 3.67 Å, and 2 Se atoms have moved 0.8 to 1.0 Å off their sites.", "At a charge of −1 at least one starting structure didn't settle, or rearranged the whole cell, and is left out. Spin–orbit coupling is left out, and could move a level in the 6p shell of Pb by half an eV or more, though hardly one in its 6s shell."], "on_the_method": {"known_error": "Twenty donors' levels were 0.13 eV from measured ones on average, but the eight deeper than 0.1 eV were 0.3 off and the worst 1.2."}}, "run_times": {"this_property": ["Our DFT code, r²SCAN single point (12 atoms, 36 k-points): 15 s on 4 vCPUs (AMD EPYC).", "Our DFT code, r²SCAN single point (12 atoms, 120 k-points): 12 s on 16 vCPUs (AMD EPYC).", "Our DFT code, r²SCAN single point with band energies, 3 runs (12 atoms, 36 k-points): from 11 s (bands at 75 k-points) to 15 s (bands at 106 k-points) on 16 vCPUs (AMD EPYC), summing to 39 s.", "Our DFT code, HSE06 single point with band energies (12 atoms, 48 k-points, bands at 5 k-points): 2.6 min on 32 vCPUs (Intel Xeon).", "Our DFT code, r²SCAN single point with band energies (12 atoms, 60 k-points, bands at 4 k-points): 34 s on 4 vCPUs (Intel Xeon).", "Our DFT code, r²SCAN DFPT Γ-point phonons, permittivity and Born charges with their ground state (12 atoms, 80 k-points, 180-point k-mesh for the density and further k-points of its own for the field's response): 2.4 min on 16 vCPUs (AMD EPYC).", "Our DFT code, r²SCAN DFPT Γ-point phonons with their ground state (12 atoms, 280 k-points): 3.2 min on 16 vCPUs (AMD EPYC).", "pydefect, finite-size charge corrections, 14 runs: 2 to 3 s each on 4 vCPUs, summing to 36 s.", "Its runs, timed or not, include those on the perfect crystal, and the semilocal search for the defect's structures."]}}